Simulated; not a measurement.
{"formula": "LaTiO2N", "space_group": "P1", "property": "electric field gradients and quadrupole couplings", "method": {"name": "r²SCAN", "program": "dft", "known_error": "In our tests on 74 crystals, 83 quadrupole couplings of various elements lay typically 10% from the measured ones, and within 25% four times in five, though small ones can be far off."}, "notes": ["The gradients are for atoms at rest. Vzz is the tensor's principal value of largest size. A coupling is the size of eQVzz/h, for the isotope's tabulated quadrupole moment Q (Stone, IAEA, INDC(NDS)-0833, 2021). A site's number counts its element's sites in the structure's order."], "caution": "Some of these results are doubtful; see the notes after them.", "values": {"sites": {"La1": {"Vzz_1e21_V_per_m2": -12.1, "asymmetry": 0.24, "isotope": "139La", "quadrupole_coupling_size_MHz": 60.1, "highest_NQR_line_MHz": 12.8}, "La2": {"Vzz_1e21_V_per_m2": -12.8, "asymmetry": 0.23, "isotope": "139La", "quadrupole_coupling_size_MHz": 63.6, "highest_NQR_line_MHz": 13.6}, "La3": {"Vzz_1e21_V_per_m2": -12.0, "asymmetry": 0.11, "isotope": "139La", "quadrupole_coupling_size_MHz": 59.8, "highest_NQR_line_MHz": 12.8}, "La4": {"Vzz_1e21_V_per_m2": -8.91, "asymmetry": 0.38, "isotope": "139La", "quadrupole_coupling_size_MHz": 44.4, "highest_NQR_line_MHz": 9.37}, "Ti1": {"Vzz_1e21_V_per_m2": -7.09, "asymmetry": 0.06, "isotope": "49Ti", "quadrupole_coupling_size_MHz": 42.3, "highest_NQR_line_MHz": 9.07}, "Ti2": {"Vzz_1e21_V_per_m2": -1.97, "asymmetry": 0.12, "isotope": "49Ti", "quadrupole_coupling_size_MHz": 11.7, "highest_NQR_line_MHz": 2.51}, "Ti3": {"Vzz_1e21_V_per_m2": 8.46, "asymmetry": 0.6, "isotope": "49Ti", "quadrupole_coupling_size_MHz": 50.5, "highest_NQR_line_MHz": 10.4}, "Ti4": {"Vzz_1e21_V_per_m2": -4.32, "asymmetry": 0.6, "isotope": "49Ti", "quadrupole_coupling_size_MHz": 25.8, "highest_NQR_line_MHz": 5.32}, "O1": {"Vzz_1e21_V_per_m2": -0.79, "asymmetry": 0.78, "isotope": "17O", "quadrupole_coupling_size_MHz": 0.49, "highest_NQR_line_MHz": 0.134}, "O2": {"Vzz_1e21_V_per_m2": -1.39, "asymmetry": 0.97, "isotope": "17O", "quadrupole_coupling_size_MHz": 0.863, "highest_NQR_line_MHz": 0.229}, "O3": {"Vzz_1e21_V_per_m2": -1.04, "asymmetry": 0.85, "isotope": "17O", "quadrupole_coupling_size_MHz": 0.645, "highest_NQR_line_MHz": 0.175}, "O4": {"Vzz_1e21_V_per_m2": -1.58, "asymmetry": 0.76, "isotope": "17O", "quadrupole_coupling_size_MHz": 0.977, "highest_NQR_line_MHz": 0.269}, "O5": {"Vzz_1e21_V_per_m2": 1.28, "asymmetry": 0.42, "isotope": "17O", "quadrupole_coupling_size_MHz": 0.795, "highest_NQR_line_MHz": 0.231}, "O6": {"Vzz_1e21_V_per_m2": 1.12, "asymmetry": 0.78, "isotope": "17O", "quadrupole_coupling_size_MHz": 0.696, "highest_NQR_line_MHz": 0.191}, "O7": {"Vzz_1e21_V_per_m2": -1.9, "asymmetry": 0.74, "isotope": "17O", "quadrupole_coupling_size_MHz": 1.18, "highest_NQR_line_MHz": 0.325}, "O8": {"Vzz_1e21_V_per_m2": 1.36, "asymmetry": 0.91, "isotope": "17O", "quadrupole_coupling_size_MHz": 0.84, "highest_NQR_line_MHz": 0.225}, "N1": {"Vzz_1e21_V_per_m2": -2.42, "asymmetry": 0.34, "Vzz_axis": "towards a neighbouring Ti", "isotope": "14N", "quadrupole_coupling_size_MHz": 1.2, "highest_NQR_line_MHz": 1.0}, "N2": {"Vzz_1e21_V_per_m2": -2.34, "asymmetry": 0.38, "Vzz_axis": "towards a neighbouring Ti", "isotope": "14N", "quadrupole_coupling_size_MHz": 1.16, "highest_NQR_line_MHz": 0.978}, "N3": {"Vzz_1e21_V_per_m2": -2.59, "asymmetry": 0.41, "Vzz_axis": "towards a neighbouring Ti", "isotope": "14N", "quadrupole_coupling_size_MHz": 1.28, "highest_NQR_line_MHz": 1.09}, "N4": {"Vzz_1e21_V_per_m2": -2.92, "asymmetry": 0.13, "Vzz_axis": "towards a neighbouring Ti", "isotope": "14N", "quadrupole_coupling_size_MHz": 1.45, "highest_NQR_line_MHz": 1.13}}}, "structure": {"cell": {"a": 5.589, "b": 5.604, "c": 7.863, "alpha": 89.87, "beta": 89.88, "gamma": 88.98}, "sites": [["La", "1a", 0, 0, 0], ["La", "1a", 0.0037, 0.9974, 0.4745], ["La", "1a", 0.495, 0.4955, 0.4725], ["La", "1a", 0.4972, 0.4913, 0.0036], ["Ti", "1a", -0.0016, 0.5002, 0.7458], ["Ti", "1a", 0.5023, 0.9956, 0.7341], ["Ti", "1a", 0.5106, 0.9865, 0.2393], ["Ti", "1a", 0.9926, 0.5045, 0.2356], ["O", "1a", 0.0514, 0.4282, 0.4814], ["O", "1a", 0.2447, 0.757, 0.7124], ["O", "1a", 0.2471, 0.229, 0.183], ["O", "1a", 0.2711, 0.2499, 0.7762], ["O", "1a", 0.4622, 0.0512, 0.4854], ["O", "1a", 0.5413, 0.9355, 0.9708], ["O", "1a", 0.7419, 0.7328, 0.6766], ["O", "1a", 0.7669, 0.2232, 0.7341], ["N", "1a", 0.2648, 0.7326, 0.2385], ["N", "1a", 0.743, 0.2484, 0.2198], ["N", "1a", 0.7603, 0.7512, 0.279], ["N", "1a", 0.9696, 0.5432, 0.9729]], "relaxed_in": "r²SCAN", "starting_structure": "a calculated one from the Alexandria database"}, "ground_state": {"method": "r²SCAN", "program": "dft", "energy_above_hull_meV_per_atom": 28, "magnetic_order": "none"}, "notes_on_the_results": {"notes": ["By Löwdin's projections, N1's p orbital along the axis of Vzz holds 1.45 electrons, and the two across it 1.38 each on average; N3's p orbital along the axis of Vzz holds 1.43 electrons, and the two across it 1.36 each on average; N4's p orbital along the axis of Vzz holds 1.42 electrons, and the two across it 1.36 each on average. These counts move charge from anions to cations, so they compare only between sites with like neighbours, and to about 0.03 electron. In our tests an imbalance of under 0.2 electron followed the gradient poorly.", "Where the asymmetry is near 1, Vzz's sign and axis say little.", "The remaining notes are on the crystal's structure and ground state.", "The crystal lies 28 meV per atom above another structure of this formula, one from the Materials Project in space group I2_12_12_1.", "At its size, the gap in r²SCAN is typically 20 to 40% too narrow, by our tests, and can be under half the real one."]}, "run_times": {"this_property": ["r²SCAN single point with electric field gradients (20 atoms, 150 k-points): 31 s on 16 vCPUs (Intel Xeon).", "r²SCAN single point (20 atoms, 150 k-points): 20 s on 16 vCPUs (AMD EPYC).", "Together these used 14 vCPU-minutes."]}}